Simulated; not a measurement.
{"material": "amorphous Si₇₅Zr₁₆P₉ oxide", "family": "silicate glasses and oxynitrides", "design": {"base": "Si", "second": "P", "second_percent": 9, "third": "Zr", "third_percent": 16, "fourth": null, "fourth_percent": 0, "nitrogen": 0}, "nominal_atomic_percent": {"O": 67.16, "P": 2.96, "Si": 24.63, "Zr": 5.25}, "method": "One cell of this glass, which learned potentials quenched from the melt and DFT then relaxed. One cell's values scatter about the glass's. Springs kept the hot anions from pairing. So fast a quench leaves more disorder than a real glass has, and the composition may really crystallise or unmix. VASP then calculated the cells in r²SCAN+rVV10 at one k-point, without spin. A cell counts as relaxed if no force is over 0.15 eV/Å. A learned potential proposes how the ions follow a strain or a field, and directions in which it slides are pinned. That can leave one cell's modulus a fifth too high. The moduli are Voigt's averages, an upper bound. Neighbours are counted within 1.32 times the cation's usual distance to its three nearest anions, and their means are over the cations. The mean bond length averages each kind of bond's median. The formation energy is from the elements' crystals and molecules, whose runs had their own cutoff and k-meshes, with no correction. The electrons' responses are plain r²SCAN's. The spectrum is of independent electrons on a finer mesh, with the empty bands raised by HSE06's shift. Tauc's line is fitted where α is 30,000 to 200,000 per cm, and no gap is given where it ends well below the cells' lowest transitions. The index is at 633 nm, from ε∞ in a finite field, with that spectrum's dispersion.", "check_against_measurements": {"summary": "Against measurements on dense films and bulk glasses of oxides and oxynitrides, this method's mean error, and its root-mean-square error in a change, were: density 1% low and 5% (45 cases); Young's modulus 18% low and 21% (29 cases); index 1% high and 3% (34 cases); dielectric constant κ 3% low and 37% (76 cases); Tauc gap 13% low and 23% (31 cases, and 1 with no value). Over amorphous materials of all sorts, they were 1% high and 2% for 50 bond lengths, and 1% high and 13% for 53 coordination numbers. No formation energy or thermal conductivity was compared.", "properties": {"density": {"bar": "met", "least_change_taken_as_resolved": "12%"}, "Young's modulus": {"bar": "missed, with an error in a change of 21% (23% among films), against a bar of 11% and 64% for predicting no change", "least_change_taken_as_resolved": "26%"}, "refractive index": {"bar": "missed, with an error in a change of 4.1% among films, against a bar of 3.5% and 19% for predicting no change", "least_change_taken_as_resolved": "7%"}, "dielectric constant κ": {"bar": "missed, with an error in a change of 37% (45% among films), against a bar of 15% and 90% for predicting no change", "least_change_taken_as_resolved": "57%"}, "Tauc gap": {"bar": "missed, with an error in a change of 23%, against a bar of 9% and 39% for predicting no change", "least_change_taken_as_resolved": "26%"}, "mean bond length": {"bar": "missed, with an error in a change of 2.7% among films, against a bar of 2% and 22% for predicting no change", "least_change_taken_as_resolved": "4%"}, "mean coordination number": {"bar": "missed, with an error in a change of 13% (15% among films), against a bar of 10% and 69% for predicting no change", "least_change_taken_as_resolved": "17%"}}}, "atoms_in_the_cell": {"O": 67, "P": 2, "Si": 25, "Zr": 6}, "density_g_per_cm3": 2.486, "youngs_modulus_gpa": 47.403, "mean_coordination": 4.091, "mean_bond_length_angstrom": 1.687, "formation_energy_ev_per_atom": -3.041, "static_dielectric_constant": 4.56, "refractive_index": 1.527, "tauc_gap_ev": 6.424, "bulk_modulus_gpa": 24.349, "shear_modulus_gpa": 20.163, "electronic_dielectric_constant": 2.299, "hse06_gap_between_levels_at_gamma_ev": 6.178, "failures": [], "structure_from_the_learned_potential": {"cubic_cell_side_angstrom": 11.717, "positions_angstrom": {"O": [[0.101, 6.468, 9.785], [10.419, 0.581, 5.525], [4.366, 1.455, 6.474], [4.244, 3.994, 8.594], [9.678, 8.346, 6.367], [5.863, 2.639, 11.408], [0.334, 9.042, 9.075], [1.745, 7.217, 3.177], [9.531, 10.079, 0.94], [3.294, 2.99, 10.647], [6.53, 6.194, 1.266], [5.188, 9.601, 8.736], [2.428, 8.147, 6.027], [4.538, 7.343, 11.593], [10.199, 0.635, 2.28], [0.307, 10.847, 1.144], [11.072, 11.347, 7.972], [11.42, 8.528, 11.557], [9.653, 6.587, 1.905], [7.282, 8.711, 7.44], [2.095, 7.779, 10.701], [6.247, 11.142, 6.906], [7.234, 10.449, 1.751], [6.851, 1.505, 8.57], [2.92, 2.281, 4.461], [1.427, 6.508, 7.593], [8.898, 4.17, 8.665], [11.393, 4.562, 7.932], [3.827, 6.361, 6.942], [4.193, 6.664, 2.373], [1.956, 4.579, 2.905], [7.803, 3.594, 4.2], [11.436, 5.582, 3.709], [2.872, 8.712, 1.377], [1.909, 4.539, 9.321], [4.455, 4.814, 0.435], [2.897, 10.932, 8.643], [6.592, 5.484, 8.816], [7.68, 11.271, 11.017], [2.412, 2.225, 8.42], [7.062, 5.269, 6.112], [3.836, 2.487, 1.398], [11.548, 9.948, 5.408], [4.843, 0.17, 10.094], [9.085, 10.022, 4.369], [10.794, 10.839, 10.497], [1.094, 0.589, 6.162], [8.656, 0.119, 7.378], [8.872, 6.794, 8.303], [3.736, 9.779, 10.912], [7.74, 8.579, 11.552], [9.529, 4.187, 6.107], [5.035, 8.884, 6.171], [8.506, 5.745, 10.681], [0.619, 11.687, 3.645], [3.154, 10.67, 5.775], [10.6, 7.978, 3.943], [5.474, 2.241, 4.123], [10.327, 2.187, 7.67], [8.889, 5.978, 4.327], [9.472, 9.333, 8.78], [7.211, 1.842, 6.036], [4.567, 3.965, 5.831], [0.9, 1.69, 1.769], [7.661, 1.024, 3.571], [1.935, 5.76, 5.304], [3.728, 8.812, 3.888]], "P": [[2.99, 3.387, 9.174], [2.44, 6.675, 6.446]], "Si": [[0.119, 11.537, 5.166], [4.138, 10.535, 9.561], [0.058, 0.387, 2.175], [10.214, 9.09, 5.04], [3.616, 9.212, 5.451], [10.125, 6.518, 3.444], [10.986, 10.075, 0.192], [8.292, 4.768, 5.213], [8.163, 5.559, 9.109], [4.327, 2.495, 5.246], [8.809, 8.294, 7.725], [1.313, 5.773, 3.734], [5.953, 9.598, 7.306], [0.736, 5.471, 8.681], [3.314, 8.398, 11.569], [4.436, 3.239, 0.117], [7.171, 0.728, 7.193], [7.05, 2.188, 4.453], [10.845, 10.154, 9.025], [4.953, 6.234, 0.995], [7.943, 10.081, 0.355], [10.014, 3.767, 7.579], [10.139, 0.681, 7.132], [0.556, 7.963, 10.275], [3.154, 7.868, 2.72]], "Zr": [[2.783, 0.47, 7.106], [8.227, 6.801, 0.547], [6.498, 1.041, 10.414], [2.358, 2.682, 2.639], [8.667, 11.258, 2.906], [5.406, 5.082, 7.222]]}}, "structure_relaxed_by_dft": {"cubic_cell_side_angstrom": 11.676, "positions_angstrom": {"O": [[0.063, 6.402, 9.774], [10.362, 0.64, 5.511], [4.465, 1.474, 6.477], [4.277, 3.969, 8.688], [9.89, 8.509, 6.398], [5.739, 2.51, 11.505], [0.307, 8.988, 9.08], [1.78, 7.064, 3.103], [9.429, 9.99, 0.958], [3.213, 2.901, 10.656], [6.529, 6.003, 1.174], [5.35, 9.573, 8.678], [2.412, 8.157, 6.035], [4.509, 7.155, 11.511], [10.048, 0.621, 2.299], [0.228, 10.774, 1.266], [11.003, 11.264, 7.948], [11.362, 8.463, 11.564], [9.611, 6.527, 1.938], [7.36, 8.728, 7.206], [2.067, 7.682, 10.659], [6.24, 11.139, 6.776], [7.106, 10.379, 1.724], [6.742, 1.536, 8.517], [2.873, 2.157, 4.564], [1.438, 6.513, 7.614], [8.87, 4.181, 8.591], [11.383, 4.547, 7.863], [3.834, 6.392, 6.972], [4.266, 6.612, 2.382], [1.88, 4.38, 3.041], [7.827, 3.616, 4.11], [11.386, 5.565, 3.79], [2.909, 8.616, 1.329], [1.915, 4.498, 9.293], [4.337, 4.663, 0.563], [3.016, 10.833, 8.492], [6.599, 5.553, 8.809], [7.653, 11.207, 10.959], [2.459, 2.206, 8.375], [7.018, 5.153, 6.115], [3.635, 2.332, 1.492], [11.59, 10.083, 5.051], [4.844, 0.121, 10.086], [8.998, 9.994, 4.378], [10.763, 10.791, 10.522], [1.071, 0.658, 6.2], [8.599, 0.167, 7.374], [8.887, 6.785, 8.121], [3.788, 9.606, 10.771], [7.632, 8.494, 11.521], [9.52, 4.12, 6.049], [5.002, 8.894, 6.124], [8.618, 5.813, 10.566], [0.675, 0.479, 3.594], [3.123, 10.69, 5.624], [10.581, 7.989, 3.903], [5.431, 2.411, 4.115], [10.319, 2.173, 7.697], [8.854, 6.032, 4.403], [9.393, 9.293, 8.826], [7.215, 1.901, 5.981], [4.406, 4.005, 5.889], [0.714, 1.77, 1.493], [7.512, 1.032, 3.516], [1.957, 5.767, 5.334], [3.692, 8.743, 3.854]], "P": [[2.993, 3.346, 9.187], [2.448, 6.69, 6.469]], "Si": [[0.146, 0.018, 5.082], [4.217, 10.437, 9.474], [11.624, 0.497, 2.088], [10.249, 9.155, 4.959], [3.586, 9.207, 5.396], [10.091, 6.511, 3.479], [10.909, 10.0, 0.254], [8.275, 4.746, 5.197], [8.189, 5.602, 9.015], [4.288, 2.535, 5.263], [8.858, 8.321, 7.633], [1.314, 5.679, 3.776], [6.004, 9.59, 7.194], [0.743, 5.44, 8.664], [3.333, 8.263, 11.481], [4.292, 3.092, 0.235], [7.116, 0.782, 7.135], [7.008, 2.252, 4.402], [10.783, 10.107, 9.042], [4.936, 6.086, 0.992], [7.849, 10.002, 0.34], [10.005, 3.747, 7.534], [10.099, 0.681, 7.129], [0.526, 7.893, 10.268], [3.173, 7.775, 2.682]], "Zr": [[2.838, 0.489, 7.023], [8.215, 6.728, 0.534], [6.476, 1.045, 10.385], [2.149, 2.458, 2.742], [8.511, 11.195, 2.906], [5.373, 5.057, 7.262]]}}, "run_times": ["melt and quench on the learned potential PET-MAD-S 1.6 (with VASP's single points, to correct its pressure), 6 runs (97 to 101 atoms): 7,347 to 10,312 s each on 4 vCPUs (AMD EPYC).", "r²SCAN+rVV10 relaxation in VASP, 6 runs (97 to 101 atoms): 324 to 830 s each on 16 vCPUs (AMD EPYC, Intel Xeon).", "r²SCAN response to a field in VASP, 4 runs (97 to 101 atoms): 2,594 to 3,240 s each on 16 vCPUs (AMD EPYC).", "r²SCAN response to a field in VASP (again, by damped steps, as the Born charges had missed their sum rule), 3 runs (97 to 101 atoms): 2,060 to 2,912 s each on 16 vCPUs (AMD EPYC, Intel Xeon).", "r²SCAN+rVV10 force constants in VASP, 4 runs (97 to 101 atoms): 548 to 1,444 s each on 16 vCPUs (AMD EPYC, Intel Xeon).", "r²SCAN+rVV10 elastic constants in VASP, 6 runs (97 to 101 atoms): 874 to 1,283 s each on 16 vCPUs (AMD EPYC).", "HSE06 levels in VASP, 4 runs (97 to 101 atoms): 173 to 775 s each on 16 vCPUs (AMD EPYC, Intel Xeon).", "r²SCAN optical spectrum in VASP, 4 runs (97 to 101 atoms): 607 to 890 s each on 16 vCPUs (AMD EPYC)."]}